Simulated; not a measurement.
{"material": "HfAl₃ on AlAs(110)", "family": "metallic compounds on III–V and II–VI semiconductors", "design": {"semiconductor": "AlAs", "face": "(110)", "contact": "HfAl3"}, "name": "HfAl₃ on AlAs(110)", "semiconductor": "AlAs", "semiconductor_face": "(110)", "contact": "HfAl3", "contact_structure": "D0₂₃", "contact_space_group": "I4/mmm", "spin": "none, so any magnetic order is left out", "terminating_element": null, "segregated_element": null, "method": "Periodic cells of alternating semiconductor and contact, each with two interfaces and its own orientation of the contact, which takes the strain. The learned potential PET-MAD chose each cell's endings and arrangement. Our DFT code then relaxed all but the semiconductor's middle in r²SCAN (PAW, 480 eV). A barrier joins r²SCAN's Fermi level to the bulk's HSE06 band edges through the electrostatic potential in that middle, with spin–orbit coupling in the valence edge. It and the interface energy are means of the cell's two interfaces. The interface energy is against the bulk semiconductor and the strained contact, whose strain energy is the learned potential's, at the chemical potentials given, which are in the middle of any range that is left free, and against the pure element for any added atoms. That with no reservoir has each cell at the potentials that favour it least, of those that the two crystals allow. A relaxation has settled once its forces are under 0.12 eV/Å and the next step promises under 0.03 eV, or once they are under 0.35 eV/Å and two steps have gained under 0.03 eV.", "check_against_measurements": {"summary": "This method failed its comparison with measurements on such contacts. Against 47 published barriers of cleanly laid contacts on III–V crystals, nearly all pure metals and two on an antimony-covered face, it was 0.30 eV off (root mean square), and 0.19 eV too low on average. The difference between two contacts on one crystal was 0.22 eV off, which is worse than the 0.17 eV of predicting none, though the difference between two semiconductors under one metal did beat that. These compounds, the ordered alloys and interface energies are unchecked. So these values are this method's, and aren't known to be a real contact's.", "properties": {}}, "notes": ["arsenic's chemical potential is against its layers as r²SCAN relaxed them, which lie much further apart than in grey arsenic", "every interface is clean and at 0 K; the search lets the outer 3 to 4 Å of each crystal mix, which for a reactive metal can take up most or all of the contact, as that may be only 11 Å thick", "the search is short and can miss the lowest arrangement, and the barriers have no image lowering or band bending", "the k-mesh is shifted to leave out the zone's centre, so states at a band's very edge aren't sampled; a negative barrier means that the Fermi level lies in the band, and its size is rough", "VASP supplied the band edges' small steps from the k-mesh to the true extrema, and the spin–orbit shift"], "electron_barrier_eV": 0.88, "hole_barrier_eV": 1.12, "hse06_band_gap_eV": 1.99, "interface_energy_J_per_m2": 1.41, "interface_energy_with_no_reservoir_J_per_m2": 1.78, "values_are": "means over the cells", "cells_without_a_result": 0, "barrier_standard_error_eV": 0.1, "barrier_standard_error_is": "from the difference between a cell's two interfaces", "chemical_potentials_against_the_elements_eV": {"Al": -0.29, "As": -0.96, "Hf": -0.88}, "cells": [{"contact_face": "(001)", "contact_strains_percent": [1.0, -4.8], "area_angstrom2": 91.1, "formula": "Al140As56Hf24", "electron_barrier_eV": 0.8, "hole_barrier_eV": 1.19, "interface_energy_J_per_m2": 1.36, "k_mesh": [6, 2, 1], "largest_force_eV_per_angstrom": 0.058, "relaxation_settled": true, "thickest_mixed_layer_angstrom": 0.0, "contact_atoms": 108, "contact_atoms_over_3.6_angstrom_from_the_semiconductors": 84, "structure_from_the_learned_potential": {"lattice_angstrom": [[0.0, 5.676, 0.0], [-16.055, 0.0, 0.0], [-6.051, 2.815, 48.044]], "species": ["Al", "Al", "Al", "Al", "Al", "Hf", "Al", "Hf", "Hf", "Hf", "Hf", "Hf", "Al", "Al", "Al", "Al", "Al", "Al", "Al", "Al", "Al", "Al", "Al", "Al", "As", "As", "Al", "Al", "Al", "Al", "As", "As", "As", "As", "As", "As", "Al", "Al", "Al", "Al", "Al", "Al", "Al", "Al", "As", "As", "As", "As", "Al", "As", "Al", "As", "Al", "As", "Al", "As", "Al", "As", "Al", "As", "Al", "As", "Al", "As", "Al", "As", "Al", "As", "Al", "As", "Al", "As", "Al", "As", "Al", "As", "Al", "As", "Al", "As", "Al", "As", "Al", "As", "Al", "As", "Al", "As", "Al", "As", "Al", "As", "Al", "As", "Al", "As", "Al", "As", "Al", "As", "Al", "As", "Al", "As", "As", "As", "As", "As", "Al", "Al", "Al", "Al", "Al", "Al", "Al", "Al", "As", "As", "As", "As", "As", "As", "As", "As", "Al", "Al", "Al", "Al", "As", "As", "Al", "Al", "Al", "Al", "As", "As", "Al", "Al", "Al", "Al", "Al", "Al", "Al", "Al", "Al", "Al", "Al", "Al", "Hf", "Hf", "Hf", "Hf", "Hf", "Al", "Hf", "Al", "Al", "Al", "Al", "Al", "Al", "Al", "Al", "Al", "Al", "Al", "Al", "Al", "Al", "Al", "Al", "Al", "Al", "Al", "Al", "Al", "Al", "Al", "Hf", "Hf", "Hf", "Hf", "Hf", "Hf", "Al", "Al", "Al", "Al", "Al", "Al", "Al", "Al", "Al", "Al", "Al", "Al", "Hf", "Hf", "Hf", "Hf", "Hf", "Hf", "Al", "Al", "Al", "Al", "Al", "Al", "Al", "Al", "Al", "Al", "Al", "Al", "Al", "Al", "Al", "Al", "Al", "Al"], "cartesian_positions_angstrom": [[-5.329, 0.463, -16.54], [-10.69, 0.465, -16.538], [-16.037, 0.366, -16.548], [-2.658, 3.209, -16.527], [-13.362, 3.21, -16.525], [-16.036, 3.209, -16.53], [-8.011, 3.29, -16.479], [-5.324, 3.296, -16.478], [-10.693, 3.297, -16.478], [-8.008, 0.452, -16.475], [-2.654, 0.378, -16.475], [-13.363, 0.379, -16.476], [-1.301, 4.582, -14.444], [-14.723, 4.578, -14.445], [-1.312, 1.768, -14.416], [-14.709, 1.763, -14.415], [-6.63, 1.79, -14.387], [-9.39, 1.792, -14.386], [-9.341, 4.719, -14.412], [-6.685, 4.715, -14.412], [-3.968, 1.886, -14.37], [-12.052, 1.887, -14.366], [-4.022, 4.759, -14.36], [-12.005, 4.757, -14.36], [-8.019, 4.275, -12.15], [0.008, 4.344, -12.152], [-2.05, 2.755, -12.103], [-13.989, 2.756, -12.103], [-10.056, 2.693, -12.042], [-5.982, 2.692, -12.044], [-4.027, 4.23, -11.948], [-12.008, 4.23, -11.948], [-14.048, 1.423, -10.043], [-1.999, 1.423, -10.042], [-10.015, 1.396, -9.988], [-6.03, 1.397, -9.988], [-8.023, 5.675, -10.076], [-16.052, 5.707, -10.075], [-4.012, 5.704, -9.994], [-12.035, 5.705, -9.993], [-14.056, 2.844, -8.022], [-1.994, 2.844, -8.022], [-10.025, 2.85, -8.004], [-6.024, 2.85, -8.003], [-16.052, 4.271, -8.065], [-8.024, 4.262, -8.057], [-12.042, 4.249, -8.025], [-4.006, 4.249, -8.024], [-12.041, 0.0, -6.021], [-14.048, 1.419, -6.021], [-8.028, 0.0, -6.021], [-10.034, 1.419, -6.021], [-4.014, 0.0, -6.021], [-6.021, 1.419, -6.021], [0.0, 0.0, -6.021], [-2.007, 1.419, -6.021], [-10.034, 2.838, -4.014], [-12.041, 4.257, -4.014], [-6.021, 2.838, -4.014], [-8.028, 4.257, -4.014], [-2.007, 2.838, -4.014], [-4.014, 4.257, -4.014], [-14.048, 2.838, -4.014], [0.0, 4.257, -4.014], [-8.028, 0.0, -2.007], [-10.034, 1.419, -2.007], [-4.014, 0.0, -2.007], [-6.021, 1.419, -2.007], [0.0, 0.0, -2.007], [-2.007, 1.419, -2.007], [-12.041, 0.0, -2.007], [-14.048, 1.419, -2.007], [-6.021, 2.838, 0.0], [-8.028, 4.257, 0.0], [-2.007, 2.838, 0.0], [-4.014, 4.257, 0.0], [-14.048, 2.838, 0.0], [0.0, 4.257, 0.0], [-10.034, 2.838, 0.0], [-12.041, 4.257, 0.0], [-4.014, 0.0, 2.007], [-6.021, 1.419, 2.007], [0.0, 0.0, 2.007], [-2.007, 1.419, 2.007], [-12.041, 0.0, 2.007], [-14.048, 1.419, 2.007], [-8.028, 0.0, 2.007], [-10.034, 1.419, 2.007], [-2.007, 2.838, 4.014], [-4.014, 4.257, 4.014], [-14.048, 2.838, 4.014], [0.0, 4.257, 4.014], [-10.034, 2.838, 4.014], [-12.041, 4.257, 4.014], [-6.021, 2.838, 4.014], [-8.028, 4.257, 4.014], [0.0, 0.0, 6.021], [-2.007, 1.419, 6.021], [-12.041, 0.0, 6.021], [-14.048, 1.419, 6.021], [-8.028, 0.0, 6.021], [-10.034, 1.419, 6.021], [-4.014, 0.0, 6.021], [-6.021, 1.419, 6.021], [-16.057, 4.246, 8.022], [-12.045, 4.246, 8.022], [-8.025, 4.254, 8.036], [-4.023, 4.254, 8.036], [-10.033, 2.838, 8.018], [-2.016, 2.838, 8.018], [-14.052, 2.829, 8.034], [-6.024, 2.829, 8.037], [-16.058, 5.677, 10.006], [-12.052, 5.678, 10.006], [-4.029, 5.677, 10.035], [-8.026, 5.677, 10.034], [-10.038, 1.406, 10.025], [-2.017, 1.406, 10.025], [-14.055, 1.411, 10.066], [-6.027, 1.424, 10.079], [-16.049, 4.224, 11.992], [-12.066, 4.224, 11.992], [-8.034, 4.249, 12.048], [-4.026, 4.251, 12.05], [-2.013, 2.858, 11.995], [-10.048, 2.856, 11.998], [-6.03, 2.862, 12.085], [-14.057, 2.825, 12.084], [-2.0, 1.385, 13.95], [-10.068, 1.382, 13.952], [-0.052, 5.522, 14.046], [-12.022, 5.523, 14.045], [-8.095, 5.582, 14.106], [-3.974, 5.588, 14.107], [-6.036, 1.493, 14.155], [-14.065, 1.418, 14.153], [-1.998, 1.899, 16.363], [-10.075, 1.902, 16.367], [-2.048, 4.709, 16.374], [-10.02, 4.704, 16.377], [-15.442, 4.612, 16.388], [-12.68, 4.615, 16.39], [-7.364, 4.582, 16.417], [-4.704, 4.58, 16.414], [-12.732, 1.864, 16.413], [-15.393, 1.866, 16.415], [-7.356, 1.711, 16.445], [-4.719, 1.716, 16.448], [-8.706, 3.199, 18.48], [-3.36, 3.199, 18.479], [-14.06, 3.272, 18.48], [-0.689, 0.439, 18.483], [-11.376, 0.44, 18.485], [-14.061, 0.434, 18.479], [-6.032, 0.353, 18.535], [-8.709, 0.353, 18.535], [-3.358, 0.352, 18.531], [-6.034, 3.186, 18.547], [-0.686, 3.283, 18.541], [-11.382, 3.284, 18.546], [-15.396, 1.83, 20.712], [-2.016, 4.654, 20.716], [-4.694, 1.797, 20.73], [-7.374, 4.63, 20.733], [-10.046, 1.814, 20.721], [-12.723, 4.677, 20.714], [-12.724, 1.831, 20.715], [-15.397, 4.678, 20.715], [-2.018, 1.815, 20.722], [-4.69, 4.632, 20.735], [-7.371, 1.798, 20.733], [-10.048, 4.654, 20.719], [-14.062, 3.242, 22.856], [-0.681, 0.401, 22.869], [-3.357, 3.228, 22.863], [-6.034, 0.387, 22.875], [-8.712, 3.228, 22.864], [-11.388, 0.4, 22.87], [-14.061, 0.404, 22.972], [-0.68, 3.238, 22.973], [-3.355, 0.389, 22.979], [-6.033, 3.224, 22.983], [-8.712, 0.388, 22.98], [-11.387, 3.238, 22.974], [-12.726, 4.656, 25.025], [-15.398, 1.82, 25.025], [-2.018, 4.649, 25.025], [-4.694, 1.806, 25.025], [-7.374, 4.644, 25.025], [-10.051, 1.813, 25.026], [-15.398, 4.657, 25.026], [-2.018, 1.814, 25.025], [-4.695, 4.645, 25.025], [-7.375, 1.807, 25.025], [-10.052, 4.65, 25.026], [-12.726, 1.821, 25.026], [-14.059, 0.402, 27.078], [-0.678, 3.237, 27.077], [-3.353, 0.387, 27.07], [-6.031, 3.222, 27.066], [-8.71, 0.387, 27.07], [-11.385, 3.236, 27.077], [-14.06, 3.24, 27.188], [-0.679, 0.399, 27.175], [-3.354, 3.226, 27.182], [-6.032, 0.385, 27.168], [-8.71, 3.225, 27.182], [-11.385, 0.398, 27.175], [-15.397, 4.674, 29.333], [-2.018, 1.81, 29.326], [-4.69, 4.628, 29.312], [-7.371, 1.792, 29.316], [-10.048, 4.65, 29.329], [-12.723, 1.827, 29.334], [-12.722, 4.674, 29.334], [-15.395, 1.827, 29.336], [-2.015, 4.652, 29.332], [-4.693, 1.793, 29.318], [-7.373, 4.626, 29.315], [-10.045, 1.809, 29.328]]}, "structure_relaxed_in_r2scan": {"lattice_angstrom": [[0.0, 5.676, 0.0], [-16.055, 0.0, 0.0], [-6.049, 2.825, 47.985]], "species": ["Al", "Al", "Al", "Al", "Al", "Hf", "Al", "Hf", "Hf", "Hf", "Hf", "Hf", "Al", "Al", "Al", "Al", "Al", "Al", "Al", "Al", "Al", "Al", "Al", "Al", "As", "As", "Al", "Al", "Al", "Al", "As", "As", "As", "As", "As", "As", "Al", "Al", "Al", "Al", "Al", "Al", "Al", "Al", "As", "As", "As", "As", "Al", "As", "Al", "As", "Al", "As", "Al", "As", "Al", "As", "Al", "As", "Al", "As", "Al", "As", "Al", "As", "Al", "As", "Al", "As", "Al", "As", "Al", "As", "Al", "As", "Al", "As", "Al", "As", "Al", "As", "Al", "As", "Al", "As", "Al", "As", "Al", "As", "Al", "As", "Al", "As", "Al", "As", "Al", "As", "Al", "As", "Al", "As", "Al", "As", "As", "As", "As", "As", "Al", "Al", "Al", "Al", "Al", "Al", "Al", "Al", "As", "As", "As", "As", "As", "As", "As", "As", "Al", "Al", "Al", "Al", "As", "As", "Al", "Al", "Al", "Al", "As", "As", "Al", "Al", "Al", "Al", "Al", "Al", "Al", "Al", "Al", "Al", "Al", "Al", "Hf", "Hf", "Hf", "Hf", "Hf", "Al", "Hf", "Al", "Al", "Al", "Al", "Al", "Al", "Al", "Al", "Al", "Al", "Al", "Al", "Al", "Al", "Al", "Al", "Al", "Al", "Al", "Al", "Al", "Al", "Al", "Hf", "Hf", "Hf", "Hf", "Hf", "Hf", "Al", "Al", "Al", "Al", "Al", "Al", "Al", "Al", "Al", "Al", "Al", "Al", "Hf", "Hf", "Hf", "Hf", "Hf", "Hf", "Al", "Al", "Al", "Al", "Al", "Al", "Al", "Al", "Al", "Al", "Al", "Al", "Al", "Al", "Al", "Al", "Al", "Al"], "cartesian_positions_angstrom": [[-5.335, 0.453, -16.541], [-10.689, 0.454, -16.54], [-16.039, 0.357, -16.545], [-2.656, 3.196, -16.518], [-13.368, 3.197, -16.517], [-16.039, 3.2, -16.516], [-8.012, 3.281, -16.44], [-5.327, 3.284, -16.467], [-10.697, 3.286, -16.467], [-8.012, 0.447, -16.474], [-2.657, 0.363, -16.472], [-13.366, 0.364, -16.472], [-1.293, 4.573, -14.44], [-14.732, 4.572, -14.44], [-1.302, 1.725, -14.409], [-14.722, 1.724, -14.408], [-6.635, 1.79, -14.373], [-9.389, 1.792, -14.374], [-9.335, 4.716, -14.409], [-6.69, 4.714, -14.409], [-3.97, 1.864, -14.434], [-12.054, 1.867, -14.434], [-4.029, 4.764, -14.361], [-11.995, 4.767, -14.361], [-8.018, 4.38, -12.108], [0.009, 4.356, -12.135], [-2.011, 2.761, -12.104], [-14.026, 2.759, -12.102], [-9.964, 2.724, -12.04], [-6.072, 2.724, -12.04], [-4.036, 4.165, -11.953], [-12.001, 4.163, -11.953], [-14.047, 1.41, -10.043], [-1.996, 1.411, -10.044], [-10.027, 1.422, -9.98], [-6.017, 1.421, -9.98], [-8.022, 5.727, -10.039], [-16.05, 5.7, -10.06], [-4.015, 5.687, -10.024], [-12.028, 5.687, -10.025], [-14.048, 2.838, -8.035], [-2.0, 2.838, -8.035], [-10.033, 2.86, -8.006], [-6.016, 2.86, -8.006], [-16.052, 4.26, -8.054], [-8.024, 4.267, -8.045], [-12.046, 4.262, -8.022], [-4.003, 4.262, -8.022], [-12.041, 0.0, -6.021], [-14.048, 1.419, -6.021], [-8.028, 0.0, -6.021], [-10.034, 1.419, -6.021], [-4.014, 0.0, -6.021], [-6.021, 1.419, -6.021], [0.0, 0.0, -6.021], [-2.007, 1.419, -6.021], [-10.034, 2.838, -4.014], [-12.041, 4.257, -4.014], [-6.021, 2.838, -4.014], [-8.028, 4.257, -4.014], [-2.007, 2.838, -4.014], [-4.014, 4.257, -4.014], [-14.048, 2.838, -4.014], [0.0, 4.257, -4.014], [-8.028, 0.0, -2.007], [-10.034, 1.419, -2.007], [-4.014, 0.0, -2.007], [-6.021, 1.419, -2.007], [0.0, 0.0, -2.007], [-2.007, 1.419, -2.007], [-12.041, 0.0, -2.007], [-14.048, 1.419, -2.007], [-6.021, 2.838, 0.0], [-8.028, 4.257, 0.0], [-2.007, 2.838, 0.0], [-4.014, 4.257, 0.0], [-14.048, 2.838, 0.0], [0.0, 4.257, 0.0], [-10.034, 2.838, 0.0], [-12.041, 4.257, 0.0], [-4.014, 0.0, 2.007], [-6.021, 1.419, 2.007], [0.0, 0.0, 2.007], [-2.007, 1.419, 2.007], [-12.041, 0.0, 2.007], [-14.048, 1.419, 2.007], [-8.028, 0.0, 2.007], [-10.034, 1.419, 2.007], [-2.007, 2.838, 4.014], [-4.014, 4.257, 4.014], [-14.048, 2.838, 4.014], [0.0, 4.257, 4.014], [-10.034, 2.838, 4.014], [-12.041, 4.257, 4.014], [-6.021, 2.838, 4.014], [-8.028, 4.257, 4.014], [0.0, 0.0, 6.021], [-2.007, 1.419, 6.021], [-12.041, 0.0, 6.021], [-14.048, 1.419, 6.021], [-8.028, 0.0, 6.021], [-10.034, 1.419, 6.021], [-4.014, 0.0, 6.021], [-6.021, 1.419, 6.021], [-16.059, 4.254, 8.019], [-12.044, 4.254, 8.019], [-8.024, 4.259, 8.035], [-4.024, 4.259, 8.035], [-10.031, 2.842, 8.026], [-2.017, 2.842, 8.026], [-14.052, 2.833, 8.04], [-6.024, 2.826, 8.049], [-16.065, 5.689, 10.012], [-12.043, 5.689, 10.012], [-4.02, 5.671, 10.053], [-8.033, 5.671, 10.053], [-10.034, 1.422, 10.03], [-2.019, 1.423, 10.03], [-14.054, 1.418, 10.059], [-6.026, 1.412, 10.079], [-16.061, 4.254, 11.99], [-12.052, 4.253, 11.991], [-8.033, 4.242, 12.062], [-4.025, 4.242, 12.062], [-2.006, 2.841, 12.038], [-10.052, 2.841, 12.038], [-6.029, 2.857, 12.082], [-14.057, 2.88, 12.055], [-1.985, 1.321, 13.97], [-10.078, 1.32, 13.971], [0.049, 5.553, 14.054], [-12.112, 5.553, 14.055], [-8.054, 5.59, 14.123], [-4.008, 5.59, 14.124], [-6.031, 1.509, 14.157], [-14.059, 1.533, 14.127], [-1.989, 1.915, 16.383], [-10.078, 1.913, 16.384], [-2.049, 4.692, 16.455], [-10.02, 4.69, 16.456], [-15.439, 4.616, 16.392], [-12.684, 4.617, 16.392], [-7.352, 4.55, 16.43], [-4.716, 4.551, 16.43], [-12.738, 1.864, 16.43], [-15.384, 1.865, 16.43], [-7.343, 1.719, 16.463], [-4.725, 1.721, 16.463], [-8.706, 3.188, 18.496], [-3.36, 3.188, 18.496], [-14.061, 3.272, 18.498], [-0.69, 0.433, 18.491], [-11.376, 0.433, 18.492], [-14.061, 0.43, 18.459], [-6.033, 0.348, 18.541], [-8.705, 0.344, 18.544], [-3.362, 0.345, 18.543], [-6.034, 3.181, 18.569], [-0.683, 3.278, 18.564], [-11.384, 3.278, 18.565], [-15.394, 1.811, 20.702], [-2.02, 4.656, 20.712], [-4.696, 1.801, 20.719], [-7.377, 4.64, 20.716], [-10.045, 1.809, 20.701], [-12.722, 4.668, 20.697], [-12.727, 1.811, 20.702], [-15.4, 4.667, 20.697], [-2.022, 1.809, 20.701], [-4.69, 4.64, 20.716], [-7.37, 1.801, 20.719], [-10.046, 4.656, 20.713], [-14.061, 3.226, 22.849], [-0.682, 0.394, 22.864], [-3.356, 3.232, 22.867], [-6.033, 0.4, 22.858], [-8.71, 3.232, 22.867], [-11.384, 0.394, 22.864], [-14.061, 0.383, 22.941], [-0.679, 3.231, 22.946], [-3.358, 0.394, 22.954], [-6.033, 3.243, 22.954], [-8.708, 0.394, 22.954], [-11.388, 3.231, 22.946], [-12.72, 4.648, 25.009], [-15.399, 1.81, 25.009], [-2.018, 4.649, 25.009], [-4.694, 1.818, 25.009], [-7.374, 4.652, 25.009], [-10.053, 1.812, 25.009], [-15.403, 4.649, 25.009], [-2.015, 1.812, 25.009], [-4.694, 4.653, 25.009], [-7.374, 1.818, 25.009], [-10.05, 4.649, 25.009], [-12.724, 1.81, 25.009], [-14.061, 0.383, 27.076], [-0.679, 3.231, 27.071], [-3.358, 0.394, 27.063], [-6.033, 3.243, 27.062], [-8.708, 0.394, 27.063], [-11.388, 3.231, 27.071], [-14.061, 3.225, 27.17], [-0.682, 0.394, 27.156], [-3.357, 3.232, 27.153], [-6.034, 0.4, 27.162], [-8.71, 3.232, 27.153], [-11.384, 0.394, 27.156], [-15.4, 4.668, 29.317], [-2.022, 1.809, 29.314], [-4.69, 4.64, 29.298], [-7.37, 1.8, 29.296], [-10.046, 4.656, 29.302], [-12.727, 1.812, 29.312], [-12.722, 4.668, 29.317], [-15.395, 1.812, 29.313], [-2.02, 4.657, 29.302], [-4.696, 1.8, 29.296], [-7.377, 4.64, 29.298], [-10.044, 1.808, 29.314]]}}, {"contact_face": "(001)", "contact_strains_percent": [1.0, -4.8], "area_angstrom2": 91.1, "formula": "Al107As52Hf24", "electron_barrier_eV": 0.95, "hole_barrier_eV": 1.04, "interface_energy_J_per_m2": 1.45, "rough_electron_barriers_at_the_semiconductors_upper_and_lower_faces_from_the_field_in_its_middle_eV": [0.75, 1.15], "k_mesh": [4, 2, 1], "largest_force_eV_per_angstrom": 0.099, "relaxation_settled": true, "thickest_mixed_layer_angstrom": 0.0, "contact_atoms": 83, "contact_atoms_over_3.6_angstrom_from_the_semiconductors": 60, "structure_from_the_learned_potential": {"lattice_angstrom": [[8.028, 0.0, 0.0], [0.0, 11.353, 0.0], [-2.026, 0.041, 40.572]], "species": ["Al", "Al", "Al", "Al", "Al", "Al", "Al", "Al", "Al", "Al", "Al", "Al", "Al", "Al", "Al", "Al", "Al", "Hf", "Hf", "Hf", "Hf", "Hf", "Hf", "As", "As", "As", "As", "As", "As", "As", "As", "Al", "Al", "Al", "Al", "Al", "Al", "Al", "Al", "As", "As", "As", "As", "Al", "As", "Al", "As", "Al", "As", "Al", "As", "Al", "As", "Al", "As", "Al", "As", "Al", "As", "Al", "As", "Al", "As", "Al", "As", "Al", "As", "Al", "As", "Al", "As", "Al", "As", "Al", "As", "Al", "As", "Al", "As", "Al", "As", "Al", "As", "Al", "As", "Al", "As", "Al", "As", "Al", "As", "Al", "As", "Al", "As", "Al", "As", "Al", "As", "As", "As", "As", "As", "Al", "Al", "Al", "Al", "Al", "Al", "As", "Al", "As", "Al", "As", "As", "As", "As", "Al", "Al", "Al", "Al", "As", "As", "Hf", "Hf", "Hf", "Hf", "Hf", "Hf", "Al", "Al", "Al", "Al", "Al", "Al", "Al", "Al", "Al", "Al", "Al", "Al", "Al", "Al", "Al", "Al", "Al", "Al", "Al", "Al", "Al", "Al", "Al", "Al", "Hf", "Hf", "Hf", "Hf", "Hf", "Hf", "Al", "Al", "Al", "Al", "Al", "Al", "Al", "Al", "Al", "Al", "Al", "Al", "Hf", "Hf", "Hf", "Hf", "Hf", "Hf", "Al", "Al", "Al", "Al", "Al", "Al"], "cartesian_positions_angstrom": [[0.001, 11.895, -15.43], [2.119, 9.89, -15.369], [5.911, 9.894, -15.368], [4.014, 11.758, -15.301], [2.028, 2.288, -15.298], [6.0, 2.287, -15.299], [0.004, 7.886, -15.364], [4.015, 4.21, -15.316], [0.0, 4.204, -15.315], [4.016, 8.004, -15.271], [2.029, 6.12, -15.249], [6.005, 6.121, -15.248], [0.001, 9.934, -13.952], [4.016, 2.224, -13.252], [0.004, 2.211, -13.217], [4.019, 6.157, -13.185], [0.004, 6.14, -13.185], [6.02, 4.154, -13.13], [2.012, 4.156, -13.131], [2.044, 11.644, -12.921], [5.988, 11.648, -12.925], [2.017, 8.178, -12.906], [6.02, 8.178, -12.903], [4.019, 9.888, -12.106], [0.009, 9.713, -11.606], [4.014, 4.209, -11.476], [0.001, 4.202, -11.48], [2.025, 1.367, -10.238], [6.005, 1.367, -10.241], [2.021, 7.241, -10.171], [6.015, 7.24, -10.17], [4.015, 11.275, -10.011], [0.002, 11.4, -9.836], [0.004, 5.895, -9.76], [4.017, 5.886, -9.745], [2.02, 2.785, -8.13], [6.019, 2.784, -8.131], [6.018, 8.514, -8.06], [2.017, 8.514, -8.06], [4.018, 9.91, -7.992], [0.004, 9.893, -7.936], [0.006, 4.218, -7.982], [4.02, 4.218, -7.97], [0.0, 0.0, -6.021], [6.021, 7.095, -6.021], [0.0, 5.676, -6.021], [6.021, 1.419, -6.021], [4.014, 0.0, -6.021], [2.007, 7.095, -6.021], [4.014, 5.676, -6.021], [2.007, 1.419, -6.021], [2.007, 2.838, -4.014], [0.0, 9.934, -4.014], [2.007, 8.514, -4.014], [0.0, 4.257, -4.014], [6.021, 2.838, -4.014], [4.014, 9.934, -4.014], [6.021, 8.514, -4.014], [4.014, 4.257, -4.014], [4.014, 5.676, -2.007], [2.007, 1.419, -2.007], [4.014, 0.0, -2.007], [2.007, 7.095, -2.007], [8.028, 5.676, -2.007], [6.021, 1.419, -2.007], [8.028, 0.0, -2.007], [6.021, 7.095, -2.007], [6.021, 8.514, 0.0], [4.014, 4.257, 0.0], [6.021, 2.838, 0.0], [4.014, 9.934, 0.0], [2.007, 8.514, 0.0], [0.0, 4.257, 0.0], [2.007, 2.838, 0.0], [0.0, 9.934, 0.0], [0.0, 0.0, 2.007], [6.021, 7.095, 2.007], [0.0, 5.676, 2.007], [6.021, 1.419, 2.007], [4.014, 0.0, 2.007], [2.007, 7.095, 2.007], [4.014, 5.676, 2.007], [2.007, 1.419, 2.007], [2.007, 2.838, 4.014], [0.0, 9.934, 4.014], [2.007, 8.514, 4.014], [0.0, 4.257, 4.014], [6.021, 2.838, 4.014], [4.014, 9.934, 4.014], [6.021, 8.514, 4.014], [4.014, 4.257, 4.014], [4.014, 5.676, 6.021], [2.007, 1.419, 6.021], [4.014, 0.0, 6.021], [2.007, 7.095, 6.021], [0.0, 5.676, 6.021], [6.021, 1.419, 6.021], [0.0, 0.0, 6.021], [6.021, 7.095, 6.021], [4.011, 4.216, 7.995], [-0.003, 4.216, 7.996], [4.011, 9.948, 8.047], [-0.003, 9.948, 8.047], [2.004, 8.548, 7.999], [6.017, 8.548, 7.999], [6.018, 2.788, 8.069], [2.004, 2.788, 8.069], [4.007, 5.757, 9.875], [-0.007, 5.757, 9.876], [6.014, 7.151, 10.006], [4.009, 11.281, 10.106], [2.0, 7.151, 10.006], [-0.004, 11.281, 10.106], [2.003, 1.349, 10.136], [6.017, 1.349, 10.136], [-0.001, 4.33, 11.798], [4.012, 4.33, 11.798], [2.004, 2.891, 12.085], [6.018, 2.891, 12.085], [6.01, 8.306, 12.2], [1.997, 8.307, 12.2], [4.002, 9.982, 12.264], [8.015, 9.982, 12.264], [8.016, 4.213, 14.374], [4.002, 4.213, 14.374], [4.002, 0.468, 14.393], [8.016, 0.468, 14.393], [4.001, 8.101, 14.377], [8.015, 8.101, 14.377], [1.996, 6.178, 14.404], [6.01, 6.178, 14.404], [1.995, 2.334, 14.692], [6.009, 2.334, 14.692], [6.008, 9.973, 14.705], [1.994, 9.972, 14.706], [3.998, 6.144, 16.585], [8.012, 6.144, 16.585], [1.99, 7.997, 16.616], [6.004, 7.996, 16.615], [1.99, 4.281, 16.629], [6.004, 4.281, 16.629], [3.998, 9.942, 16.638], [8.012, 9.942, 16.638], [8.011, 2.354, 16.67], [3.998, 2.354, 16.671], [6.004, 0.488, 16.671], [1.99, 0.487, 16.672], [8.01, 4.261, 18.796], [8.01, 0.468, 18.844], [8.011, 8.029, 18.798], [3.996, 4.261, 18.796], [3.997, 0.468, 18.845], [3.997, 8.028, 18.798], [1.99, 2.367, 18.903], [1.991, 9.922, 18.881], [1.99, 6.145, 18.882], [6.004, 2.366, 18.904], [6.004, 9.922, 18.872], [6.004, 6.145, 18.883], [6.001, 4.262, 20.95], [6.001, 0.455, 20.952], [6.001, 8.039, 20.949], [1.988, 4.261, 20.956], [1.988, 0.462, 20.949], [1.988, 8.033, 20.945], [8.01, 6.144, 20.951], [8.011, 2.369, 20.953], [8.004, 9.919, 20.948], [3.995, 6.144, 20.952], [3.994, 2.369, 20.953], [4.001, 9.919, 20.948], [6.005, 6.147, 23.019], [6.006, 2.366, 22.997], [6.006, 9.925, 23.042], [1.992, 6.15, 23.028], [1.991, 2.36, 23.013], [1.992, 9.924, 23.013], [8.015, 4.259, 23.117], [8.02, 0.47, 23.051], [8.018, 8.029, 23.074], [3.996, 4.258, 23.117], [3.99, 0.471, 23.05], [3.993, 8.03, 23.076]]}, "structure_relaxed_in_r2scan": {"lattice_angstrom": [[8.028, 0.0, 0.0], [0.0, 11.353, 0.0], [-2.023, 0.018, 40.578]], "species": ["Al", "Al", "Al", "Al", "Al", "Al", "Al", "Al", "Al", "Al", "Al", "Al", "Al", "Al", "Al", "Al", "Al", "Hf", "Hf", "Hf", "Hf", "Hf", "Hf", "As", "As", "As", "As", "As", "As", "As", "As", "Al", "Al", "Al", "Al", "Al", "Al", "Al", "Al", "As", "As", "As", "As", "Al", "As", "Al", "As", "Al", "As", "Al", "As", "Al", "As", "Al", "As", "Al", "As", "Al", "As", "Al", "As", "Al", "As", "Al", "As", "Al", "As", "Al", "As", "Al", "As", "Al", "As", "Al", "As", "Al", "As", "Al", "As", "Al", "As", "Al", "As", "Al", "As", "Al", "As", "Al", "As", "Al", "As", "Al", "As", "Al", "As", "Al", "As", "Al", "As", "As", "As", "As", "As", "Al", "Al", "Al", "Al", "Al", "Al", "As", "Al", "As", "Al", "As", "As", "As", "As", "Al", "Al", "Al", "Al", "As", "As", "Hf", "Hf", "Hf", "Hf", "Hf", "Hf", "Al", "Al", "Al", "Al", "Al", "Al", "Al", "Al", "Al", "Al", "Al", "Al", "Al", "Al", "Al", "Al", "Al", "Al", "Al", "Al", "Al", "Al", "Al", "Al", "Hf", "Hf", "Hf", "Hf", "Hf", "Hf", "Al", "Al", "Al", "Al", "Al", "Al", "Al", "Al", "Al", "Al", "Al", "Al", "Hf", "Hf", "Hf", "Hf", "Hf", "Hf", "Al", "Al", "Al", "Al", "Al", "Al"], "cartesian_positions_angstrom": [[0.002, 11.899, -15.46], [2.096, 9.902, -15.404], [5.935, 9.902, -15.404], [4.015, 11.785, -15.33], [2.036, 2.311, -15.306], [5.995, 2.311, -15.306], [0.002, 7.915, -15.436], [4.015, 4.243, -15.311], [0.002, 4.244, -15.306], [4.016, 8.024, -15.32], [2.034, 6.166, -15.303], [5.997, 6.166, -15.303], [0.002, 9.924, -13.955], [4.015, 2.267, -13.261], [0.002, 2.262, -13.235], [4.016, 6.176, -13.198], [0.003, 6.159, -13.194], [6.02, 4.238, -13.137], [2.013, 4.239, -13.137], [2.015, 11.62, -12.924], [6.016, 11.621, -12.924], [2.0, 8.191, -12.934], [6.033, 8.191, -12.934], [4.016, 9.902, -12.128], [0.002, 9.763, -11.603], [4.016, 4.166, -11.488], [0.002, 4.158, -11.483], [2.013, 1.324, -10.215], [6.016, 1.324, -10.214], [2.015, 7.246, -10.173], [6.015, 7.246, -10.174], [4.014, 11.256, -10.001], [0.001, 11.371, -9.779], [0.001, 5.891, -9.783], [4.015, 5.886, -9.77], [2.016, 2.782, -8.134], [6.014, 2.782, -8.134], [6.015, 8.503, -8.06], [2.015, 8.503, -8.06], [4.014, 9.896, -7.981], [0.001, 9.867, -7.898], [0.001, 4.217, -7.985], [4.015, 4.221, -7.977], [0.0, 0.0, -6.021], [6.021, 7.095, -6.021], [0.0, 5.676, -6.021], [6.021, 1.419, -6.021], [4.014, 0.0, -6.021], [2.007, 7.095, -6.021], [4.014, 5.676, -6.021], [2.007, 1.419, -6.021], [2.007, 2.838, -4.014], [0.0, 9.934, -4.014], [2.007, 8.514, -4.014], [0.0, 4.257, -4.014], [6.021, 2.838, -4.014], [4.014, 9.934, -4.014], [6.021, 8.514, -4.014], [4.014, 4.257, -4.014], [4.014, 5.676, -2.007], [2.007, 1.419, -2.007], [4.014, 0.0, -2.007], [2.007, 7.095, -2.007], [8.028, 5.676, -2.007], [6.021, 1.419, -2.007], [8.028, 0.0, -2.007], [6.021, 7.095, -2.007], [6.021, 8.514, 0.0], [4.014, 4.257, 0.0], [6.021, 2.838, 0.0], [4.014, 9.934, 0.0], [2.007, 8.514, 0.0], [0.0, 4.257, 0.0], [2.007, 2.838, 0.0], [0.0, 9.934, 0.0], [0.0, 0.0, 2.007], [6.021, 7.095, 2.007], [0.0, 5.676, 2.007], [6.021, 1.419, 2.007], [4.014, 0.0, 2.007], [2.007, 7.095, 2.007], [4.014, 5.676, 2.007], [2.007, 1.419, 2.007], [2.007, 2.838, 4.014], [0.0, 9.934, 4.014], [2.007, 8.514, 4.014], [0.0, 4.257, 4.014], [6.021, 2.838, 4.014], [4.014, 9.934, 4.014], [6.021, 8.514, 4.014], [4.014, 4.257, 4.014], [4.014, 5.676, 6.021], [2.007, 1.419, 6.021], [4.014, 0.0, 6.021], [2.007, 7.095, 6.021], [0.0, 5.676, 6.021], [6.021, 1.419, 6.021], [0.0, 0.0, 6.021], [6.021, 7.095, 6.021], [4.011, 4.214, 7.986], [-0.002, 4.214, 7.987], [4.012, 9.959, 8.049], [-0.002, 9.959, 8.049], [2.005, 8.554, 8.007], [6.019, 8.554, 8.007], [6.018, 2.782, 8.084], [2.005, 2.782, 8.083], [4.009, 5.764, 9.86], [-0.005, 5.764, 9.86], [6.015, 7.158, 10.016], [4.011, 11.297, 10.114], [2.002, 7.158, 10.015], [-0.004, 11.297, 10.114], [2.003, 1.366, 10.162], [6.017, 1.368, 10.164], [-0.003, 4.338, 11.764], [4.008, 4.338, 11.764], [2.002, 2.92, 12.118], [6.016, 2.923, 12.121], [6.01, 8.331, 12.186], [1.996, 8.333, 12.184], [4.003, 9.955, 12.265], [8.016, 9.955, 12.265], [8.015, 4.181, 14.328], [4.002, 4.181, 14.328], [4.003, 0.48, 14.376], [8.012, 0.48, 14.376], [4.002, 8.099, 14.381], [8.014, 8.099, 14.381], [1.994, 6.17, 14.348], [6.008, 6.169, 14.346], [1.994, 2.323, 14.695], [6.008, 2.325, 14.699], [6.007, 9.983, 14.756], [1.994, 9.985, 14.758], [3.999, 6.131, 16.597], [8.013, 6.131, 16.597], [1.993, 7.976, 16.62], [6.006, 7.973, 16.621], [1.993, 4.27, 16.642], [6.006, 4.27, 16.646], [4.0, 9.939, 16.652], [8.013, 9.939, 16.652], [8.014, 2.343, 16.682], [3.999, 2.343, 16.682], [6.006, 0.494, 16.698], [1.992, 0.495, 16.696], [8.012, 4.255, 18.786], [8.013, 0.466, 18.826], [8.014, 8.023, 18.763], [4.0, 4.255, 18.787], [3.998, 0.466, 18.826], [3.998, 8.023, 18.763], [1.992, 2.365, 18.885], [1.992, 9.916, 18.877], [1.992, 6.136, 18.874], [6.006, 2.362, 18.89], [6.006, 9.916, 18.883], [6.006, 6.14, 18.881], [6.005, 4.25, 20.934], [6.005, 0.475, 20.953], [6.005, 8.03, 20.936], [1.991, 4.252, 20.945], [1.992, 0.472, 20.948], [1.991, 8.031, 20.936], [8.015, 6.136, 20.937], [8.014, 2.371, 20.948], [8.013, 9.923, 20.94], [3.996, 6.136, 20.937], [3.997, 2.371, 20.948], [3.998, 9.923, 20.94], [6.006, 6.137, 22.98], [6.005, 2.374, 23.008], [6.006, 9.927, 23.011], [1.992, 6.152, 22.999], [1.992, 2.361, 23.016], [1.991, 9.929, 23.001], [8.02, 4.258, 23.13], [8.021, 0.478, 23.067], [8.019, 8.027, 23.063], [3.992, 4.258, 23.13], [3.99, 0.477, 23.067], [3.992, 8.027, 23.064]]}}], "notes_on_the_results": {"notes": ["the search could add or remove atoms at the chemical potentials given, as if from a reservoir, and the interface energy includes what that gained; had the two crystals been their only source, with pure elements left over, the same cells would give 1.78 J/m², or less if those elements reacted in turn"]}, "run_times": ["structure search with the learned potential PET-MAD, 2 runs (183 to 220 atoms): 934 to 1,411 s each on 16 vCPUs (AMD EPYC).", "r²SCAN relaxation in our DFT code, 2 runs (183 to 220 atoms): 338 to 525 s each on 16 vCPUs (AMD EPYC, Intel Xeon).", "r²SCAN single point in our DFT code (220 atoms): 431 s on 60 vCPUs (AMD EPYC).", "r²SCAN single point in our DFT code (183 atoms): 162 s on 16 vCPUs (AMD EPYC)."]}